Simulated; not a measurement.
{"formula": "Sr2Rh3IrSn4", "space_group": "P-4m2", "property": "Mössbauer parameters", "of": {"nucleus": "119Sn"}, "method": {"name": "r²SCAN", "program": "dft", "known_error": "In our tests its isomer shifts missed 27 measured ones by 0.12 mm/s on average, and its splittings were typically a quarter off, and too large for tin(II)."}, "notes": ["The parameters are for atoms at rest. Velocities are for the γ ray of 23.87 keV. The splitting has the sign of eQVzz, for the excited level's tabulated quadrupole moment Q of −132 mb (Stone, IAEA, INDC(NDS)-0833, 2021). A site's number counts its element's sites in the structure's order.", "The isomer shift is against CaSnO₃ or SnO₂, from the density at the nucleus by a straight line that is fitted to the measured shifts of 27 sites. How well it ranks similar crystals hasn't been tested.", "Spin–orbit coupling is left out, which can move the gradients at and beside Ir and Sn. In our tests it moved some heavy elements' by next to nothing, and Bi's in Bi₂Se₃ by over half."], "structure": {"cell": {"a": 4.52, "c": 10.843}, "sites": [["Sr", "2g", 0, 0.5, 0.2437], ["Rh", "1a", 0, 0, 0], ["Rh", "2g", 0, 0.5, 0.6295], ["Ir", "1b", 0.5, 0.5, 0], ["Sn", "1c", 0.5, 0.5, 0.5], ["Sn", "1d", 0, 0, 0.5], ["Sn", "2g", 0, 0.5, 0.8737]], "relaxed_in": "r²SCAN", "starting_structure": "a calculated one from the Alexandria database"}, "values": {"sites": {"Sn1": {"isomer_shift_mm_per_s": 1.73, "quadrupole_splitting_mm_per_s": 0.81, "Vzz_1e21_V_per_m2": -9.82, "asymmetry": 0, "Vzz_axis": "along c"}, "Sn2": {"isomer_shift_mm_per_s": 1.74, "quadrupole_splitting_mm_per_s": 0.74, "Vzz_1e21_V_per_m2": -8.94, "asymmetry": 0, "Vzz_axis": "along c"}, "Sn3": {"isomer_shift_mm_per_s": 1.66, "quadrupole_splitting_mm_per_s": 0.57, "Vzz_1e21_V_per_m2": -6.48, "asymmetry": 0.61, "Vzz_axis": "along c (towards a neighbouring Rh)"}}, "mean_isomer_shift_mm_per_s": 1.7}, "ground_state": {"method": "r²SCAN", "program": "dft", "energy_above_hull_meV_per_atom": 12, "magnetic_order": "none"}, "notes_on_the_results": {"notes": ["By Löwdin's projections, Sn1's valence shell holds 1.32 s and 2.62 p electrons, of which the p orbital along the axis of Vzz holds 0.98 electrons, and the two across it 0.82 each on average; Sn2's valence shell holds 1.32 s and 2.62 p electrons, of which the p orbital along the axis of Vzz holds 0.98 electrons, and the two across it 0.82 each on average; Sn3's valence shell holds 1.31 s and 2.76 p electrons, of which the p orbital along the axis of Vzz holds 0.95 electrons, and the two across it 0.90 each on average. These counts move charge from anions to cations, so they compare only between sites with like neighbours, and to about 0.03 electron. In our tests an imbalance of under 0.2 electron followed the gradient poorly. In a few test crystals an s electron was worth about +3.6 mm/s of shift, and a p electron −0.4."]}, "run_times": {"this_property": ["r²SCAN single point with electric field gradients (10 atoms, 1,800 k-points): 31 s on 16 vCPUs (AMD EPYC).", "r²SCAN single point with electric field gradients (10 atoms, 784 k-points): 51 s on 4 vCPUs (AMD EPYC).", "r²SCAN single point (10 atoms, 384 k-points): 46 s on 4 vCPUs (AMD EPYC).", "Together these used 15 vCPU-minutes."]}}